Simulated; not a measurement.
{"material": "amorphous Ba₀.₈Ta₀.₂O₁.₃ on GaN", "family": "amorphous insulators on GaN and silicon carbide", "design": {"channel": "GaN", "host": "Ba", "guest": "Ta", "share": 0.2, "nitrogen": 0}, "what": "one periodic stack of amorphous Ba₀.₈Ta₀.₂O₁.₃ and GaN(0001), with two interfaces", "formula": "Ba32Ga120Ta8H18N120O61", "method": "Quenched from the melt with the learned potential PET-MAD, and partly relaxed in r²SCAN with the channel's inner planes held. The barriers use this stack's line-up, HSE06 edges for the channel, and dielectric-dependent PBE0 edges for the vibrating glass. The channel is two mirrored halves, whose backs are capped with hydrogen and face each other across a gap.", "check_against_measurements": {"summary": "Barriers for holes were compared with 18 photoemission values from three groups, mostly of simple oxides on GaN. A change of insulator within one group's values was 0.63 eV off, against 1.03 eV for predicting no change, but among the metal oxides alone it was hardly better than predicting no change. Barriers for electrons failed the same check (1.6 eV off, no better than no change), and oxynitrides, the interface's own dipole and the other properties are unchecked.", "properties": {"barrier for holes": {"bar": "missed, with an error in a change of 0.63 eV, where 0.5 was allowed and predicting no change gives 1.03", "least_change_taken_as_resolved": "0.65 eV"}}, "failed": {"barrier for electrons": "an error in a change of 1.63 eV, against a bar of 0.50 and 1.60 for predicting no change"}}, "known_limit": "Against 12 measured cases on GaN and SiC, ten of this method's conduction edges were within about 0.8 eV, as often high as low. MgO's was about 3 eV too low, and that of an oxide of Al and Ti 1.5 eV too high. So a change in the barrier for electrons between insulators was no better than predicting none.", "caveats": ["By our own rule, a cell is partly crystallised if its cations' strongest Bragg peak is over half a perfect crystal's. Glassy ones have 0.15 to 0.4 of it, and some lie between.", "The hybrid's gaps of these glasses can miss those of real films by about 2 eV either way. Silica's is 9.9 eV against a measured 8.9 (Afanas'ev and Stesmans, 2000), and MgO's barriers on GaN are 2.3 eV for holes and 0.1 for electrons, against a measured 1.2 and 2.8 (Supardan and colleagues, 2019)."], "quench_ps": 13.8, "partly_crystallised": false, "strongest_bragg_peak_of_the_cations": 0.237, "barriers_ev": {"electrons": 1.872, "holes": -0.276}, "r2scan_gap_at_one_k_point_ev": 1.462, "largest_force_left_ev_angstrom": 0.075, "structure_from_learned_potential": {"lattice_angstrom": [[9.567, 5.524, 0.0], [-9.567, 5.524, 0.0], [0.0, 0.0, 50.927]], "sites_fractional": [["Ga", 0.0021, 0.4992, 0.5494], ["Ga", 0.165, 0.841, 0.5519], ["Ga", 0.9927, 0.9907, 0.5424], ["Ga", 0.1744, 0.3184, 0.5502], ["Ga", 0.3315, 0.6678, 0.5514], ["Ga", 0.3211, 0.1756, 0.55], ["Ga", 0.503, 0.5003, 0.5527], ["Ga", 0.6568, 0.8305, 0.5519], ["Ga", 0.4984, 0.0042, 0.5511], ["Ga", 0.6664, 0.3316, 0.5512], ["Ga", 0.8283, 0.6605, 0.5537], ["Ga", 0.8312, 0.1652, 0.5512], ["N", 0.1666, 0.6713, 0.5392], ["N", 0.3331, 0.0095, 0.5391], ["N", 0.1546, 0.1545, 0.5336], ["N", 0.333, 0.4985, 0.54], ["N", 0.4939, 0.8345, 0.5379], ["N", 0.4991, 0.3333, 0.5388], ["N", 0.6656, 0.6679, 0.5393], ["N", 0.8271, 0.9967, 0.5389], ["N", 0.6667, 0.1663, 0.5382], ["N", 0.8336, 0.4985, 0.5383], ["N", 0.991, 0.8233, 0.5376], ["N", 0.0066, 0.3296, 0.5394], ["Ga", 0.1673, 0.6677, 0.5003], ["Ga", 0.3336, 0.0015, 0.5004], ["Ga", 0.167, 0.1668, 0.4968], ["Ga", 0.3343, 0.5006, 0.5006], ["Ga", 0.4991, 0.8336, 0.5], ["Ga", 0.5006, 0.3338, 0.5002], ["Ga", 0.667, 0.6668, 0.5008], ["Ga", 0.8302, 0.9996, 0.4993], ["Ga", 0.6661, 0.1668, 0.5], ["Ga", 0.833, 0.5002, 0.5002], ["Ga", 0.9988, 0.8292, 0.4991], ["Ga", 0.0011, 0.3325, 0.5003], ["N", 0.0, 0.5, 0.4874], ["N", 0.1667, 0.8333, 0.4874], ["N", 0.0, 0.0, 0.4874], ["N", 0.1667, 0.3333, 0.4874], ["N", 0.3333, 0.6667, 0.4874], ["N", 0.3333, 0.1667, 0.4874], ["N", 0.5, 0.5, 0.4874], ["N", 0.6667, 0.8333, 0.4874], ["N", 0.5, 0.0, 0.4874], ["N", 0.6667, 0.3333, 0.4874], ["N", 0.8333, 0.6667, 0.4874], ["N", 0.8333, 0.1667, 0.4874], ["Ga", 0.0, 0.5, 0.4489], ["Ga", 0.1667, 0.8333, 0.4489], ["Ga", 0.0, 0.0, 0.4489], ["Ga", 0.1667, 0.3333, 0.4489], ["Ga", 0.3333, 0.6667, 0.4489], ["Ga", 0.3333, 0.1667, 0.4489], ["Ga", 0.5, 0.5, 0.4489], ["Ga", 0.6667, 0.8333, 0.4489], ["Ga", 0.5, 0.0, 0.4489], ["Ga", 0.6667, 0.3333, 0.4489], ["Ga", 0.8333, 0.6667, 0.4489], ["Ga", 0.8333, 0.1667, 0.4489], ["N", 0.1667, 0.6667, 0.4364], ["N", 0.3333, 1.0, 0.4364], ["N", 0.1667, 0.1667, 0.4364], ["N", 0.3333, 0.5, 0.4364], ["N", 0.5, 0.8333, 0.4364], ["N", 0.5, 0.3333, 0.4364], ["N", 0.6667, 0.6667, 0.4364], ["N", 0.8333, 1.0, 0.4364], ["N", 0.6667, 0.1667, 0.4364], ["N", 0.8333, 0.5, 0.4364], ["N", 0.0, 0.8333, 0.4364], ["N", 1.0, 0.3333, 0.4364], ["Ga", 0.1667, 0.6667, 0.3979], ["Ga", 0.3333, 1.0, 0.3979], ["Ga", 0.1667, 0.1667, 0.3979], ["Ga", 0.3333, 0.5, 0.3979], ["Ga", 0.5, 0.8333, 0.3979], ["Ga", 0.5, 0.3333, 0.3979], ["Ga", 0.6667, 0.6667, 0.3979], ["Ga", 0.8333, 1.0, 0.3979], ["Ga", 0.6667, 0.1667, 0.3979], ["Ga", 0.8333, 0.5, 0.3979], ["Ga", 0.0, 0.8333, 0.3979], ["Ga", 1.0, 0.3333, 0.3979], ["N", 0.0, 0.5, 0.3854], ["N", 0.1667, 0.8333, 0.3854], ["N", 0.0, 0.0, 0.3854], ["N", 0.1667, 0.3333, 0.3854], ["N", 0.3333, 0.6667, 0.3854], ["N", 0.3333, 0.1667, 0.3854], ["N", 0.5, 0.5, 0.3854], ["N", 0.6667, 0.8333, 0.3854], ["N", 0.5, 0.0, 0.3854], ["N", 0.6667, 0.3333, 0.3854], ["N", 0.8333, 0.6667, 0.3854], ["N", 0.8333, 0.1667, 0.3854], ["Ga", 0.0, 0.5, 0.3469], ["Ga", 0.1667, 0.8333, 0.3469], ["Ga", 0.0, 0.0, 0.3469], ["Ga", 0.1667, 0.3333, 0.3469], ["Ga", 0.3333, 0.6667, 0.3469], ["Ga", 0.3333, 0.1667, 0.3469], ["Ga", 0.5, 0.5, 0.3469], ["Ga", 0.6667, 0.8333, 0.3469], ["Ga", 0.5, 0.0, 0.3469], ["Ga", 0.6667, 0.3333, 0.3469], ["Ga", 0.8333, 0.6667, 0.3469], ["Ga", 0.8333, 0.1667, 0.3469], ["N", 0.1667, 0.6667, 0.3344], ["N", 0.3333, 1.0, 0.3344], ["N", 0.1667, 0.1667, 0.3344], ["N", 0.3333, 0.5, 0.3344], ["N", 0.5, 0.8333, 0.3344], ["N", 0.5, 0.3333, 0.3344], ["N", 0.6667, 0.6667, 0.3344], ["N", 0.8333, 1.0, 0.3344], ["N", 0.6667, 0.1667, 0.3344], ["N", 0.8333, 0.5, 0.3344], ["N", 0.0, 0.8333, 0.3344], ["N", 1.0, 0.3333, 0.3344], ["H", 0.3333, 1.0, 0.3143], ["H", 0.1667, 0.1667, 0.3143], ["H", 0.3333, 0.5, 0.3143], ["H", 0.5, 0.8333, 0.3143], ["H", 0.6667, 0.6667, 0.3143], ["H", 0.6667, 0.1667, 0.3143], ["H", 0.8333, 0.5, 0.3143], ["H", 0.0, 0.8333, 0.3143], ["H", 1.0, 0.3333, 0.3143], ["Ga", 0.9789, 0.4813, 0.0022], ["Ga", 0.1672, 0.8263, 0.9966], ["Ga", 0.9985, 0.9983, 0.998], ["Ga", 0.1654, 0.3283, 0.9998], ["Ga", 0.3301, 0.6619, 0.0071], ["Ga", 0.3369, 0.1727, 0.998], ["Ga", 0.5102, 0.5013, 0.9987], ["Ga", 0.6627, 0.8348, 0.9961], ["Ga", 0.5032, 0.0091, 0.9979], ["Ga", 0.6898, 0.338, 0.0004], ["Ga", 0.8379, 0.6714, 0.9995], ["Ga", 0.832, 0.1653, 0.0104], ["N", 0.1568, 0.6534, 0.0117], ["N", 0.3319, 0.0001, 0.0105], ["N", 0.1664, 0.1651, 0.0123], ["N", 0.3365, 0.496, 0.0122], ["N", 0.4957, 0.8347, 0.0114], ["N", 0.5133, 0.3348, 0.0108], ["N", 0.6685, 0.6728, 0.0112], ["N", 0.8291, 0.9953, 0.0128], ["N", 0.6654, 0.1656, 0.015], ["N", 0.8339, 0.5085, 0.0156], ["N", 0.0066, 0.8362, 0.0117], ["N", 0.0037, 0.3309, 0.0144], ["Ga", 0.1637, 0.6664, 0.0513], ["Ga", 0.3324, 0.0001, 0.0495], ["Ga", 0.1665, 0.1653, 0.0504], ["Ga", 0.3343, 0.4976, 0.0515], ["Ga", 0.5025, 0.8364, 0.0508], ["Ga", 0.5017, 0.3332, 0.05], ["Ga", 0.6673, 0.6676, 0.0499], ["Ga", 0.8332, 0.9956, 0.0515], ["Ga", 0.6634, 0.1666, 0.0528], ["Ga", 0.8325, 0.5014, 0.0525], ["Ga", 0.0013, 0.8336, 0.05], ["Ga", 0.0034, 0.3356, 0.0528], ["N", 0.0, 0.5, 0.0636], ["N", 0.1667, 0.8333, 0.0636], ["N", 0.0, 0.0, 0.0636], ["N", 0.1667, 0.3333, 0.0636], ["N", 0.3333, 0.6667, 0.0636], ["N", 0.3333, 0.1667, 0.0636], ["N", 0.5, 0.5, 0.0636], ["N", 0.6667, 0.8333, 0.0636], ["N", 0.5, 0.0, 0.0636], ["N", 0.6667, 0.3333, 0.0636], ["N", 0.8333, 0.6667, 0.0636], ["N", 0.8333, 0.1667, 0.0636], ["Ga", 0.0, 0.5, 0.102], ["Ga", 0.1667, 0.8333, 0.102], ["Ga", 0.0, 0.0, 0.102], ["Ga", 0.1667, 0.3333, 0.102], ["Ga", 0.3333, 0.6667, 0.102], ["Ga", 0.3333, 0.1667, 0.102], ["Ga", 0.5, 0.5, 0.102], ["Ga", 0.6667, 0.8333, 0.102], ["Ga", 0.5, 0.0, 0.102], ["Ga", 0.6667, 0.3333, 0.102], ["Ga", 0.8333, 0.6667, 0.102], ["Ga", 0.8333, 0.1667, 0.102], ["N", 0.1667, 0.6667, 0.1146], ["N", 0.3333, 1.0, 0.1146], ["N", 0.1667, 0.1667, 0.1146], ["N", 0.3333, 0.5, 0.1146], ["N", 0.5, 0.8333, 0.1146], ["N", 0.5, 0.3333, 0.1146], ["N", 0.6667, 0.6667, 0.1146], ["N", 0.8333, 1.0, 0.1146], ["N", 0.6667, 0.1667, 0.1146], ["N", 0.8333, 0.5, 0.1146], ["N", 0.0, 0.8333, 0.1146], ["N", 1.0, 0.3333, 0.1146], ["Ga", 0.1667, 0.6667, 0.153], ["Ga", 0.3333, 1.0, 0.153], ["Ga", 0.1667, 0.1667, 0.153], ["Ga", 0.3333, 0.5, 0.153], ["Ga", 0.5, 0.8333, 0.153], ["Ga", 0.5, 0.3333, 0.153], ["Ga", 0.6667, 0.6667, 0.153], ["Ga", 0.8333, 1.0, 0.153], ["Ga", 0.6667, 0.1667, 0.153], ["Ga", 0.8333, 0.5, 0.153], ["Ga", 0.0, 0.8333, 0.153], ["Ga", 1.0, 0.3333, 0.153], ["N", 0.0, 0.5, 0.1656], ["N", 0.1667, 0.8333, 0.1656], ["N", 0.0, 0.0, 0.1656], ["N", 0.1667, 0.3333, 0.1656], ["N", 0.3333, 0.6667, 0.1656], ["N", 0.3333, 0.1667, 0.1656], ["N", 0.5, 0.5, 0.1656], ["N", 0.6667, 0.8333, 0.1656], ["N", 0.5, 0.0, 0.1656], ["N", 0.6667, 0.3333, 0.1656], ["N", 0.8333, 0.6667, 0.1656], ["N", 0.8333, 0.1667, 0.1656], ["Ga", 0.0, 0.5, 0.204], ["Ga", 0.1667, 0.8333, 0.204], ["Ga", 0.0, 0.0, 0.204], ["Ga", 0.1667, 0.3333, 0.204], ["Ga", 0.3333, 0.6667, 0.204], ["Ga", 0.3333, 0.1667, 0.204], ["Ga", 0.5, 0.5, 0.204], ["Ga", 0.6667, 0.8333, 0.204], ["Ga", 0.5, 0.0, 0.204], ["Ga", 0.6667, 0.3333, 0.204], ["Ga", 0.8333, 0.6667, 0.204], ["Ga", 0.8333, 0.1667, 0.204], ["N", 0.1667, 0.6667, 0.2166], ["N", 0.3333, 1.0, 0.2166], ["N", 0.1667, 0.1667, 0.2166], ["N", 0.3333, 0.5, 0.2166], ["N", 0.5, 0.8333, 0.2166], ["N", 0.5, 0.3333, 0.2166], ["N", 0.6667, 0.6667, 0.2166], ["N", 0.8333, 1.0, 0.2166], ["N", 0.6667, 0.1667, 0.2166], ["N", 0.8333, 0.5, 0.2166], ["N", 0.0, 0.8333, 0.2166], ["N", 1.0, 0.3333, 0.2166], ["H", 0.3333, 1.0, 0.2366], ["H", 0.1667, 0.1667, 0.2366], ["H", 0.3333, 0.5, 0.2366], ["H", 0.5, 0.8333, 0.2366], ["H", 0.6667, 0.6667, 0.2366], ["H", 0.6667, 0.1667, 0.2366], ["H", 0.8333, 0.5, 0.2366], ["H", 0.0, 0.8333, 0.2366], ["H", 1.0, 0.3333, 0.2366], ["O", 0.5251, 0.4972, 0.5886], ["O", 0.8382, 0.3628, 0.9746], ["O", 0.9849, 0.3305, 0.6311], ["Ba", 0.7965, 0.7267, 0.7682], ["Ba", 0.7844, 0.7728, 0.9314], ["O", 0.9976, 0.5127, 0.8331], ["O", 0.696, 0.4564, 0.7503], ["O", 0.3353, 0.2169, 0.9635], ["O", 0.7269, 0.0176, 0.7635], ["O", 0.5099, 0.332, 0.6324], ["O", 0.7207, 0.7712, 0.8122], ["O", 0.531, 0.5944, 0.7474], ["O", 0.5513, 0.304, 0.8652], ["Ba", 0.8299, 0.1271, 0.9478], ["Ta", 0.8697, 0.341, 0.6062], ["O", 0.4961, 0.5024, 0.9624], ["O", 0.5474, 0.0605, 0.9638], ["O", 0.424, 0.762, 0.8231], ["Ba", 0.9144, 0.066, 0.8016], ["Ba", 0.821, 0.8771, 0.6222], ["O", 0.2261, 0.621, 0.7176], ["Ba", 0.7278, 0.444, 0.6766], ["Ta", 0.0166, 0.8618, 0.68], ["O", 0.57, 0.8411, 0.6368], ["O", 0.1148, 0.2383, 0.7112], ["Ba", 0.412, 0.8245, 0.9375], ["O", 0.7749, 0.5352, 0.907], ["O", 0.0338, 0.9509, 0.7809], ["Ba", 0.5406, 0.5137, 0.886], ["Ta", 0.5865, 0.7608, 0.8359], ["Ta", 0.6518, 0.4779, 0.612], ["Ba", 0.8564, 0.0541, 0.8747], ["Ba", 0.8017, 0.3926, 0.8725], ["Ba", 0.8566, 0.0187, 0.7165], ["O", 0.2093, 0.9827, 0.6898], ["O", 0.0231, 0.3693, 0.7879], ["O", 0.0924, 0.2193, 0.8455], ["O", 0.1567, 0.343, 0.9634], ["O", 0.0064, 0.4854, 0.5861], ["O", 0.4783, 0.5481, 0.8386], ["Ta", 0.9168, 0.4456, 0.8007], ["Ba", 0.2171, 0.4709, 0.8324], ["O", 0.9557, 0.6032, 0.7815], ["O", 0.8569, 0.8871, 0.6747], ["Ba", 0.0488, 0.701, 0.6201], ["O", 0.4697, 0.2349, 0.7204], ["O", 0.8053, 0.4382, 0.6293], ["O", 0.63, 0.7765, 0.8726], ["Ba", 0.4956, 0.0331, 0.8664], ["Ta", 0.3256, 0.3962, 0.9437], ["Ba", 0.0783, 0.4097, 0.6803], ["Ba", 0.2235, 0.0473, 0.7423], ["O", 0.9667, 0.9937, 0.9633], ["O", 0.6982, 0.614, 0.6382], ["O", 0.3448, 0.928, 0.7674], ["Ba", 0.3183, 0.0722, 0.6143], ["O", 0.1845, 0.794, 0.9619], ["Ta", 0.4724, 0.845, 0.6073], ["O", 0.07, 0.9211, 0.6431], ["O", 0.7276, 0.3155, 0.8063], ["Ba", 0.2002, 0.4074, 0.7471], ["O", 0.967, 0.8409, 0.7186], ["O", 0.686, 0.9748, 0.8353], ["O", 0.9946, 0.9761, 0.9008], ["O", 0.3336, 0.8509, 0.6295], ["O", 0.3182, 0.4789, 0.66], ["O", 0.8589, 0.3628, 0.7075], ["Ba", 0.5599, 0.6843, 0.6767], ["O", 0.3492, 0.0638, 0.8307], ["O", 0.3767, 0.9964, 0.9081], ["O", 0.3357, 0.2966, 0.9145], ["Ba", 0.1682, 0.8541, 0.8041], ["O", 0.6492, 0.8557, 0.9611], ["Ba", 0.6622, 0.1839, 0.7337], ["Ba", 0.3484, 0.8481, 0.6814], ["O", 0.4948, 0.0043, 0.5878], ["O", 0.8175, 0.6454, 0.5896], ["Ba", 0.5484, 0.234, 0.9304], ["Ba", 0.9978, 0.6117, 0.7288], ["Ba", 0.5563, 0.0257, 0.799], ["O", 0.1514, 0.8839, 0.5851], ["O", 0.3697, 0.3175, 0.762], ["Ba", 0.2219, 0.1264, 0.8709], ["O", 0.8474, 0.6505, 0.9647], ["O", 0.3419, 0.6775, 0.5885], ["O", 0.9914, 0.6803, 0.6762], ["O", 0.8272, 0.1761, 0.5873], ["Ba", 0.4597, 0.788, 0.7471], ["Ba", 0.1667, 0.9995, 0.936], ["Ba", 0.3229, 0.2623, 0.6799], ["O", 0.5384, 0.4764, 0.7011], ["Ba", 0.4892, 0.3227, 0.8163], ["O", 0.5694, 0.9239, 0.7065], ["Ba", 0.2807, 0.4439, 0.6134], ["Ba", 0.9609, 0.5597, 0.9384], ["O", 0.6887, 0.3416, 0.5873], ["Ta", 0.5236, 0.4192, 0.7377], ["O", 0.2556, 0.2523, 0.578], ["O", 0.7617, 0.1888, 0.9038], ["O", 0.3412, 0.5463, 0.925], ["O", 0.634, 0.8474, 0.5868]]}, "structure_after_r2scan": {"lattice_angstrom": [[9.567, 5.524, 0.0], [-9.567, 5.524, 0.0], [0.0, 0.0, 50.927]], "sites_fractional": [["Ga", 0.0022, 0.4989, 0.5496], ["Ga", 0.1652, 0.8407, 0.5522], ["Ga", 0.9953, 0.9913, 0.5435], ["Ga", 0.175, 0.3185, 0.5507], ["Ga", 0.3325, 0.6669, 0.5518], ["Ga", 0.3219, 0.175, 0.5504], ["Ga", 0.5042, 0.5001, 0.5527], ["Ga", 0.6581, 0.8302, 0.552], ["Ga", 0.4993, 0.003, 0.5514], ["Ga", 0.6673, 0.3311, 0.5515], ["Ga", 0.8294, 0.6601, 0.5538], ["Ga", 0.8322, 0.1654, 0.5515], ["N", 0.1676, 0.6709, 0.5394], ["N", 0.3341, 0.009, 0.5393], ["N", 0.1562, 0.155, 0.5338], ["N", 0.334, 0.4981, 0.5399], ["N", 0.4946, 0.8338, 0.538], ["N", 0.4998, 0.3327, 0.5388], ["N", 0.6667, 0.6677, 0.5392], ["N", 0.8291, 0.9971, 0.539], ["N", 0.6674, 0.1655, 0.5383], ["N", 0.834, 0.4979, 0.5382], ["N", 0.9919, 0.8235, 0.5376], ["N", 0.0071, 0.3298, 0.5394], ["Ga", 0.1675, 0.6679, 0.5006], ["Ga", 0.3339, 0.0017, 0.5008], ["Ga", 0.1669, 0.1667, 0.4972], ["Ga", 0.3343, 0.5005, 0.5008], ["Ga", 0.4991, 0.8336, 0.5002], ["Ga", 0.5006, 0.3337, 0.5005], ["Ga", 0.6672, 0.6668, 0.501], ["Ga", 0.8308, 0.9997, 0.4997], ["Ga", 0.6661, 0.1667, 0.5002], ["Ga", 0.833, 0.5002, 0.5003], ["Ga", 0.9986, 0.8294, 0.4994], ["Ga", 0.0013, 0.3326, 0.5006], ["N", 0.0, 0.5, 0.4874], ["N", 0.1667, 0.8333, 0.4874], ["N", 0.0, 0.0, 0.4874], ["N", 0.1667, 0.3333, 0.4874], ["N", 0.3333, 0.6667, 0.4874], ["N", 0.3333, 0.1667, 0.4874], ["N", 0.5, 0.5, 0.4874], ["N", 0.6667, 0.8333, 0.4874], ["N", 0.5, 0.0, 0.4874], ["N", 0.6667, 0.3333, 0.4874], ["N", 0.8333, 0.6667, 0.4874], ["N", 0.8333, 0.1667, 0.4874], ["Ga", 0.0, 0.5, 0.4489], ["Ga", 0.1667, 0.8333, 0.4489], ["Ga", 0.0, 0.0, 0.4489], ["Ga", 0.1667, 0.3333, 0.4489], ["Ga", 0.3333, 0.6667, 0.4489], ["Ga", 0.3333, 0.1667, 0.4489], ["Ga", 0.5, 0.5, 0.4489], ["Ga", 0.6667, 0.8333, 0.4489], ["Ga", 0.5, 0.0, 0.4489], ["Ga", 0.6667, 0.3333, 0.4489], ["Ga", 0.8333, 0.6667, 0.4489], ["Ga", 0.8333, 0.1667, 0.4489], ["N", 0.1667, 0.6667, 0.4364], ["N", 0.3333, 1.0, 0.4364], ["N", 0.1667, 0.1667, 0.4364], ["N", 0.3333, 0.5, 0.4364], ["N", 0.5, 0.8333, 0.4364], ["N", 0.5, 0.3333, 0.4364], ["N", 0.6667, 0.6667, 0.4364], ["N", 0.8333, 1.0, 0.4364], ["N", 0.6667, 0.1667, 0.4364], ["N", 0.8333, 0.5, 0.4364], ["N", 0.0, 0.8333, 0.4364], ["N", 1.0, 0.3333, 0.4364], ["Ga", 0.1667, 0.6667, 0.3979], ["Ga", 0.3333, 1.0, 0.3979], ["Ga", 0.1667, 0.1667, 0.3979], ["Ga", 0.3333, 0.5, 0.3979], ["Ga", 0.5, 0.8333, 0.3979], ["Ga", 0.5, 0.3333, 0.3979], ["Ga", 0.6667, 0.6667, 0.3979], ["Ga", 0.8333, 1.0, 0.3979], ["Ga", 0.6667, 0.1667, 0.3979], ["Ga", 0.8333, 0.5, 0.3979], ["Ga", 0.0, 0.8333, 0.3979], ["Ga", 1.0, 0.3333, 0.3979], ["N", 0.0, 0.5, 0.3854], ["N", 0.1667, 0.8333, 0.3854], ["N", 0.0, 0.0, 0.3854], ["N", 0.1667, 0.3333, 0.3854], ["N", 0.3333, 0.6667, 0.3854], ["N", 0.3333, 0.1667, 0.3854], ["N", 0.5, 0.5, 0.3854], ["N", 0.6667, 0.8333, 0.3854], ["N", 0.5, 0.0, 0.3854], ["N", 0.6667, 0.3333, 0.3854], ["N", 0.8333, 0.6667, 0.3854], ["N", 0.8333, 0.1667, 0.3854], ["Ga", 0.0, 0.5, 0.3469], ["Ga", 0.1667, 0.8333, 0.3469], ["Ga", 0.0, 0.0, 0.3469], ["Ga", 0.1667, 0.3333, 0.3469], ["Ga", 0.3333, 0.6667, 0.3469], ["Ga", 0.3333, 0.1667, 0.3469], ["Ga", 0.5, 0.5, 0.3469], ["Ga", 0.6667, 0.8333, 0.3469], ["Ga", 0.5, 0.0, 0.3469], ["Ga", 0.6667, 0.3333, 0.3469], ["Ga", 0.8333, 0.6667, 0.3469], ["Ga", 0.8333, 0.1667, 0.3469], ["N", 0.1667, 0.6667, 0.3344], ["N", 0.3333, 1.0, 0.3344], ["N", 0.1667, 0.1667, 0.3344], ["N", 0.3333, 0.5, 0.3344], ["N", 0.5, 0.8333, 0.3344], ["N", 0.5, 0.3333, 0.3344], ["N", 0.6667, 0.6667, 0.3344], ["N", 0.8333, 1.0, 0.3344], ["N", 0.6667, 0.1667, 0.3344], ["N", 0.8333, 0.5, 0.3344], ["N", 0.0, 0.8333, 0.3344], ["N", 1.0, 0.3333, 0.3344], ["H", 0.3333, 1.0, 0.3143], ["H", 0.1667, 0.1667, 0.3143], ["H", 0.3333, 0.5, 0.3143], ["H", 0.5, 0.8333, 0.3143], ["H", 0.6667, 0.6667, 0.3143], ["H", 0.6667, 0.1667, 0.3143], ["H", 0.8333, 0.5, 0.3143], ["H", 0.0, 0.8333, 0.3143], ["H", 1.0, 0.3333, 0.3143], ["Ga", 0.98, 0.4834, 0.0017], ["Ga", 0.1679, 0.8281, 0.9966], ["Ga", 0.9989, 0.0007, 0.9975], ["Ga", 0.1665, 0.3305, 0.9997], ["Ga", 0.3305, 0.6638, 0.0064], ["Ga", 0.3367, 0.1742, 0.9979], ["Ga", 0.5104, 0.5028, 0.9985], ["Ga", 0.6634, 0.8362, 0.9959], ["Ga", 0.5038, 0.0114, 0.9976], ["Ga", 0.6897, 0.3398, 0.0004], ["Ga", 0.8392, 0.6734, 0.9991], ["Ga", 0.8331, 0.1673, 0.0093], ["N", 0.1573, 0.6549, 0.0119], ["N", 0.3327, 0.002, 0.0107], ["N", 0.1668, 0.1671, 0.0124], ["N", 0.3374, 0.4982, 0.0121], ["N", 0.4963, 0.8365, 0.0114], ["N", 0.5131, 0.3365, 0.0109], ["N", 0.6692, 0.6738, 0.0112], ["N", 0.8297, 0.9972, 0.0127], ["N", 0.6667, 0.1677, 0.0149], ["N", 0.8347, 0.5102, 0.0154], ["N", 0.0075, 0.8387, 0.0116], ["N", 0.0046, 0.3327, 0.0143], ["Ga", 0.1636, 0.6663, 0.051], ["Ga", 0.3325, 0.0004, 0.0493], ["Ga", 0.1664, 0.1655, 0.0502], ["Ga", 0.3343, 0.498, 0.0511], ["Ga", 0.5023, 0.8364, 0.0505], ["Ga", 0.5018, 0.3335, 0.0498], ["Ga", 0.6675, 0.6678, 0.0497], ["Ga", 0.8332, 0.9962, 0.0512], ["Ga", 0.6638, 0.1667, 0.0524], ["Ga", 0.8326, 0.5017, 0.0522], ["Ga", 0.0014, 0.8341, 0.0497], ["Ga", 0.0032, 0.3355, 0.0524], ["N", 0.0, 0.5, 0.0636], ["N", 0.1667, 0.8333, 0.0636], ["N", 0.0, 0.0, 0.0636], ["N", 0.1667, 0.3333, 0.0636], ["N", 0.3333, 0.6667, 0.0636], ["N", 0.3333, 0.1667, 0.0636], ["N", 0.5, 0.5, 0.0636], ["N", 0.6667, 0.8333, 0.0636], ["N", 0.5, 0.0, 0.0636], ["N", 0.6667, 0.3333, 0.0636], ["N", 0.8333, 0.6667, 0.0636], ["N", 0.8333, 0.1667, 0.0636], ["Ga", 0.0, 0.5, 0.102], ["Ga", 0.1667, 0.8333, 0.102], ["Ga", 0.0, 0.0, 0.102], ["Ga", 0.1667, 0.3333, 0.102], ["Ga", 0.3333, 0.6667, 0.102], ["Ga", 0.3333, 0.1667, 0.102], ["Ga", 0.5, 0.5, 0.102], ["Ga", 0.6667, 0.8333, 0.102], ["Ga", 0.5, 0.0, 0.102], ["Ga", 0.6667, 0.3333, 0.102], ["Ga", 0.8333, 0.6667, 0.102], ["Ga", 0.8333, 0.1667, 0.102], ["N", 0.1667, 0.6667, 0.1146], ["N", 0.3333, 1.0, 0.1146], ["N", 0.1667, 0.1667, 0.1146], ["N", 0.3333, 0.5, 0.1146], ["N", 0.5, 0.8333, 0.1146], ["N", 0.5, 0.3333, 0.1146], ["N", 0.6667, 0.6667, 0.1146], ["N", 0.8333, 1.0, 0.1146], ["N", 0.6667, 0.1667, 0.1146], ["N", 0.8333, 0.5, 0.1146], ["N", 0.0, 0.8333, 0.1146], ["N", 1.0, 0.3333, 0.1146], ["Ga", 0.1667, 0.6667, 0.153], ["Ga", 0.3333, 1.0, 0.153], ["Ga", 0.1667, 0.1667, 0.153], ["Ga", 0.3333, 0.5, 0.153], ["Ga", 0.5, 0.8333, 0.153], ["Ga", 0.5, 0.3333, 0.153], ["Ga", 0.6667, 0.6667, 0.153], ["Ga", 0.8333, 1.0, 0.153], ["Ga", 0.6667, 0.1667, 0.153], ["Ga", 0.8333, 0.5, 0.153], ["Ga", 0.0, 0.8333, 0.153], ["Ga", 1.0, 0.3333, 0.153], ["N", 0.0, 0.5, 0.1656], ["N", 0.1667, 0.8333, 0.1656], ["N", 0.0, 0.0, 0.1656], ["N", 0.1667, 0.3333, 0.1656], ["N", 0.3333, 0.6667, 0.1656], ["N", 0.3333, 0.1667, 0.1656], ["N", 0.5, 0.5, 0.1656], ["N", 0.6667, 0.8333, 0.1656], ["N", 0.5, 0.0, 0.1656], ["N", 0.6667, 0.3333, 0.1656], ["N", 0.8333, 0.6667, 0.1656], ["N", 0.8333, 0.1667, 0.1656], ["Ga", 0.0, 0.5, 0.204], ["Ga", 0.1667, 0.8333, 0.204], ["Ga", 0.0, 0.0, 0.204], ["Ga", 0.1667, 0.3333, 0.204], ["Ga", 0.3333, 0.6667, 0.204], ["Ga", 0.3333, 0.1667, 0.204], ["Ga", 0.5, 0.5, 0.204], ["Ga", 0.6667, 0.8333, 0.204], ["Ga", 0.5, 0.0, 0.204], ["Ga", 0.6667, 0.3333, 0.204], ["Ga", 0.8333, 0.6667, 0.204], ["Ga", 0.8333, 0.1667, 0.204], ["N", 0.1667, 0.6667, 0.2166], ["N", 0.3333, 1.0, 0.2166], ["N", 0.1667, 0.1667, 0.2166], ["N", 0.3333, 0.5, 0.2166], ["N", 0.5, 0.8333, 0.2166], ["N", 0.5, 0.3333, 0.2166], ["N", 0.6667, 0.6667, 0.2166], ["N", 0.8333, 1.0, 0.2166], ["N", 0.6667, 0.1667, 0.2166], ["N", 0.8333, 0.5, 0.2166], ["N", 0.0, 0.8333, 0.2166], ["N", 1.0, 0.3333, 0.2166], ["H", 0.3333, 1.0, 0.2366], ["H", 0.1667, 0.1667, 0.2366], ["H", 0.3333, 0.5, 0.2366], ["H", 0.5, 0.8333, 0.2366], ["H", 0.6667, 0.6667, 0.2366], ["H", 0.6667, 0.1667, 0.2366], ["H", 0.8333, 0.5, 0.2366], ["H", 0.0, 0.8333, 0.2366], ["H", 1.0, 0.3333, 0.2366], ["O", 0.5284, 0.4981, 0.5883], ["O", 0.8398, 0.3655, 0.9747], ["O", 0.9917, 0.3368, 0.6311], ["Ba", 0.8021, 0.7306, 0.7692], ["Ba", 0.7861, 0.7771, 0.9303], ["O", 0.0065, 0.5244, 0.8341], ["O", 0.7027, 0.4601, 0.7511], ["O", 0.3341, 0.2188, 0.9636], ["O", 0.7313, 0.0181, 0.7633], ["O", 0.5078, 0.3318, 0.6318], ["O", 0.7263, 0.7778, 0.8133], ["O", 0.5346, 0.5958, 0.7475], ["O", 0.5482, 0.3045, 0.8668], ["Ba", 0.8261, 0.1315, 0.9476], ["Ta", 0.8734, 0.3422, 0.6065], ["O", 0.4988, 0.5032, 0.9624], ["O", 0.548, 0.0649, 0.9637], ["O", 0.4301, 0.7703, 0.8246], ["Ba", 0.9203, 0.0687, 0.8018], ["Ba", 0.8247, 0.8771, 0.6225], ["O", 0.2347, 0.625, 0.7175], ["Ba", 0.7381, 0.4501, 0.6775], ["Ta", 0.0236, 0.8647, 0.6801], ["O", 0.5732, 0.8429, 0.6369], ["O", 0.1253, 0.2422, 0.7121], ["Ba", 0.4137, 0.8275, 0.9371], ["O", 0.773, 0.5366, 0.9077], ["O", 0.0389, 0.9517, 0.7809], ["Ba", 0.539, 0.518, 0.8865], ["Ta", 0.593, 0.7694, 0.837], ["Ta", 0.6537, 0.4772, 0.6121], ["Ba", 0.8666, 0.0631, 0.8749], ["Ba", 0.8011, 0.3986, 0.8719], ["Ba", 0.8648, 0.0193, 0.7171], ["O", 0.2166, 0.9858, 0.6893], ["O", 0.0319, 0.3783, 0.7891], ["O", 0.0983, 0.2236, 0.8456], ["O", 0.1585, 0.3487, 0.9636], ["O", 0.007, 0.4879, 0.5861], ["O", 0.4849, 0.5566, 0.8394], ["Ta", 0.9249, 0.4537, 0.8019], ["Ba", 0.2231, 0.4772, 0.8324], ["O", 0.9625, 0.6097, 0.7822], ["O", 0.8632, 0.8886, 0.6745], ["Ba", 0.0516, 0.7005, 0.6207], ["O", 0.4769, 0.239, 0.7208], ["O", 0.8058, 0.437, 0.6294], ["O", 0.6345, 0.7841, 0.8738], ["Ba", 0.5002, 0.0344, 0.8659], ["Ta", 0.3269, 0.3967, 0.9439], ["Ba", 0.0867, 0.4139, 0.6813], ["Ba", 0.23, 0.0519, 0.7426], ["O", 0.9694, 0.0013, 0.9629], ["O", 0.7, 0.6134, 0.6381], ["O", 0.3548, 0.9342, 0.7675], ["Ba", 0.318, 0.0695, 0.6152], ["O", 0.188, 0.7952, 0.9622], ["Ta", 0.4741, 0.8427, 0.6074], ["O", 0.0737, 0.9219, 0.6428], ["O", 0.7366, 0.3243, 0.8085], ["Ba", 0.212, 0.4144, 0.748], ["O", 0.974, 0.8436, 0.7183], ["O", 0.694, 0.983, 0.8361], ["O", 0.9992, 0.9733, 0.8998], ["O", 0.3334, 0.8467, 0.6292], ["O", 0.3245, 0.4835, 0.6604], ["O", 0.8681, 0.3704, 0.7081], ["Ba", 0.5651, 0.6884, 0.6777], ["O", 0.3591, 0.0693, 0.8304], ["O", 0.3793, 0.9974, 0.908], ["O", 0.3338, 0.2967, 0.9145], ["Ba", 0.1775, 0.8581, 0.8044], ["O", 0.6497, 0.8578, 0.9611], ["Ba", 0.6661, 0.1812, 0.7324], ["Ba", 0.3523, 0.8469, 0.6816], ["O", 0.4948, 0.0019, 0.5879], ["O", 0.8207, 0.6452, 0.5895], ["Ba", 0.5499, 0.2372, 0.9287], ["Ba", 0.0046, 0.6153, 0.7296], ["Ba", 0.5654, 0.0335, 0.7991], ["O", 0.1495, 0.8864, 0.5851], ["O", 0.3792, 0.3213, 0.7631], ["Ba", 0.2306, 0.1304, 0.8699], ["O", 0.853, 0.6595, 0.9644], ["O", 0.3435, 0.6739, 0.5886], ["O", 0.9992, 0.6838, 0.676], ["O", 0.8317, 0.1774, 0.5875], ["Ba", 0.4691, 0.7941, 0.7472], ["Ba", 0.1672, 0.9996, 0.9355], ["Ba", 0.3318, 0.2668, 0.6807], ["O", 0.5491, 0.4814, 0.7015], ["Ba", 0.4944, 0.3289, 0.8163], ["O", 0.5772, 0.9269, 0.706], ["Ba", 0.2896, 0.4423, 0.6144], ["Ba", 0.9589, 0.5605, 0.9377], ["O", 0.6907, 0.3408, 0.5872], ["Ta", 0.5313, 0.4225, 0.7383], ["O", 0.2556, 0.251, 0.5783], ["O", 0.7674, 0.1982, 0.9045], ["O", 0.345, 0.5484, 0.9253], ["O", 0.6351, 0.8454, 0.5867]]}, "definitions": "The barrier for holes is the channel's valence edge less the insulator's, and that for electrons is the insulator's conduction edge less the channel's. By our own rule, the glass's valence edge passes over one filled level for every 20 anions, which in oxides usually puts it 0.2 to 0.7 eV under the highest, and with nitrogen can put it further. Its conduction edge passes over up to as many empty levels that are spread over fewer than ten atoms.", "run_times": ["r²SCAN and HSE06 on the channel's crystal (4 atoms): 11 s on 16 vCPUs (Intel Xeon).", "melt, quench and vibrations of the glass with PET-MAD, 6 runs (92 atoms): 702 to 2,496 s each on 4 vCPUs (AMD EPYC, Intel Xeon).", "r²SCAN relaxation of the glass in the DFT code, 6 runs (92 atoms): 382 to 1,704 s each on 16 vCPUs (Intel Xeon).", "levels of the glass in the DFT code, once with HSE06 and twice with dielectric-dependent PBE0, 6 runs (92 atoms): 445 to 846 s each on 16 vCPUs (Intel Xeon).", "melt and quench of the insulator on the channel with PET-MAD, 10 runs (269 atoms): 877 to 1,383 s each on 16 vCPUs (AMD EPYC, Intel Xeon).", "r²SCAN relaxation of the stack in the DFT code, 10 runs (359 atoms): 505 to 1,134 s each on 16 vCPUs (Intel Xeon)."]}